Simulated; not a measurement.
{"formula": "LiBaIrF6", "space_group": "P312", "property": "Bader charges", "method": {"name": "r²SCAN, with Bader's analysis of the density", "program": "our DFT code", "known_error": "In our tests on over 100 crystals, our DFT code's and VASP's mean charges of an element differed by 0.01 e in the median, and by about 0.3 e at most, in perchlorates, where our DFT code's match a calculation with all the electrons."}, "notes": ["A Bader charge is not an oxidation state: in a salt it's usually smaller, and in an alloy it also counts how the atoms share the space.", "Our own script averages the atoms' charges, and gives any maximum of the density on a bond between two like atoms of a non-metal or metalloid to those atoms.", "The values leave out spin–orbit coupling.", "The remaining notes are on the crystal's structure and ground state.", "In our tests on compounds of Rh, Ir, Pd, Pt or Au with oxygen or a halogen, the gap in r²SCAN was typically 30 to 50% narrower than HSE06's, which may itself be too wide.", "With spin–orbit coupling a gap in r²SCAN is usually too narrow, so it needn't be nearer the real one than the gap without."], "structure": {"cell": {"a": 5.339, "c": 5.643}, "sites": [["Li", "1a", 0, 0, 0], ["Ba", "1d", "1/3", "2/3", 0.5], ["Ir", "1e", "2/3", "1/3", 0], ["F", "6l", 0.3389, 0.0334, 0.8027]], "relaxed_in": "r²SCAN", "starting_structure": "a calculated one from the Alexandria database"}, "values": {"mean_charges_e": {"Li": 0.92, "Ba": 1.77, "Ir": 1.72, "F": -0.73}, "mean_basin_volumes_Å3": {"Li": 3.0, "Ba": 26.2, "Ir": 14.3, "F": 15.5}}, "ground_state": {"method": "r²SCAN", "program": "our DFT code", "energy_above_hull_meV_per_atom": 72, "magnetic_order": "none"}, "run_times": {"this_property": ["Our DFT code, r²SCAN single point with Bader charges (9 atoms, 7×7×7 k-mesh): 6 s on 4 vCPUs (AMD EPYC)."]}}